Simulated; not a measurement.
{"formula": "YCo3Ga2", "space_group": "P6/mmm", "property": "relaxed structure and formation energy", "method": {"name": "r²SCAN", "program": "dft", "known_error": "On magnetic metals in our tests, it missed measured formation enthalpies by 0.08 eV per atom and volumes by 2% on average. Its competing phases and elements may have used one too. Put on one zero, their energies agreed within 0.13 meV per atom in nine of ten, but about one magnetic run in fifty ended in another state."}, "notes": ["The hull is built from a list of measured and predicted phases of these elements, in the same method. Most of those were relaxed by a learned potential and then loosely by DFT, which in a few left the potential's cell as it was.", "In our tests the cohesive energies of 22 transition metals missed by 0.4 eV per atom on average, and a compound carries its elements' errors in proportion.", "The states at the Fermi level are averaged over about 0.1 eV.", "A label such as Y1 counts that element's sites, in the structure's order.", "A real form can lie above another if it is made at high pressure or temperature. DFT can also misrank two forms, as r²SCAN puts rutile above anatase, and hcp Co above bcc.", "r²SCAN puts the magnetic metals Cr, Fe and Co too low in energy beside many of their compounds, so one that has been made can seem unstable, most of all where that element is among its competing phases. In our tests, the formation energies of CoSb, Co₂P, Zr₂Co, HfCo₂, FeGe, FeSi and Cr₃Si lay about 0.1 to 0.2 eV per atom above measured ones, but those of Pt's alloys with Cr or Fe (CrPt₃, FePt, FePt₃ and Fe₃Pt) lay about as far below.", "r²SCAN can give a metal moments that are too large, or that the real one lacks, and can choose the wrong order."], "structure": {"cell": {"a": 8.781, "c": 3.992}, "sites": [["Y", "1a", 0, 0, 0], ["Y", "2d", "1/3", "2/3", 0.5], ["Co", "3f", 0.5, 0, 0], ["Co", "6l", 0.1856, 0.3712, 0], ["Ga", "6k", 0.3073, 0, 0.5]], "relaxed_in": "r²SCAN", "before_relaxation": {"source": "a measured one from the Crystallography Open Database", "space_group": "P6/mmm", "cell": {"a": 8.819, "c": 4.056}, "sites": [["Y", "1a", 0, 0, 0], ["Y", "2d", "1/3", "2/3", 0.5], ["Co", "3f", 0.5, 0, 0], ["Co", "6l", 0.1799, 0.3598, 0], ["Ga", "6k", 0.2895, 0, 0.5]]}}, "values": {"formation_energy_eV_per_atom": -0.311, "energy_above_hull_meV_per_atom": 76, "cohesive_energy_eV_per_atom": 4.31, "band_gap_eV": 0.0, "states_at_fermi_level_per_eV_per_atom": 0.56, "unenhanced_sommerfeld_coefficient_mJ_per_K2_per_mol_of_atoms": 1.32, "density_g_per_cm3": 7.57, "volume_Å3_per_atom": 14.81, "magnetic_order": "antiferromagnetic", "kind_of_order_is_decided_in_this_method": true, "net_moment_μB_per_formula_unit": 0.0, "dimensions_of_bonding": 3, "is_polar": false, "nearest_neighbours_Å": {"Co–Co": 2.4, "Co–Ga": 2.46, "Y–Co": 2.82}, "neighbours": {"Y1": "6 Co at 2.82 Å and 12 Ga at 3.36 Å", "Y2": "12 Co (6 at 3.01 and 6 at 3.23 Å) and 6 Ga at 3.05 Å", "Co1": "4 Co at 2.40 Å, 4 Ga at 2.62 Å and 4 Y at 3.23 Å", "Co2": "4 Co (2 at 2.40 and 2 at 2.82 Å), 4 Ga at 2.46 Å and 3 Y (1 at 2.82 and 2 at 3.01 Å)", "Ga": "6 Co (4 at 2.46 and 2 at 2.62 Å), 2 Ga at 2.70 Å and 4 Y (2 at 3.05 and 2 at 3.36 Å)"}, "shortest_distances_of_other_pairs_Å": {"Y–Y": 3.99}, "lowest_mixture_of_other_formulas": [{"formula": "YGa2", "space_group": "P6/mmm", "share_of_atoms": 0.5, "formation_energy_eV_per_atom": -0.773, "structure_is_from": "the Materials Project"}, {"formula": "Co", "share_of_atoms": 0.5}], "energy_above_that_mixture_meV_per_atom": 76}, "measured": ["Measured at an unlisted temperature: a = 8.819 Å and c = 4.056 Å (Fremy et al., Journal of the Less-Common Metals 106, 251, 1985; COD 1524384). The relaxed volume is 2.4% smaller. In the measured cell, the relaxed fractional coordinates put every atom within 0.16 Å of its measured place. One Ga atom's 2 nearest Ga in the measured crystal lie at a mean of 2.55 Å, and in the relaxed one the same atoms lie at a mean of 2.70 Å. One Co atom's 4 nearest Ga in the measured crystal lie at a mean of 2.75 Å, and in the relaxed one the same atoms lie at a mean of 2.62 Å. Either the calculation or the measurement may be at fault, since published coordinates are often much less sure than the cell.", "Measured: volume 15.18 Å³/atom (diffraction)."], "notes_on_the_results": {"notes": ["DFT reaches this structure both by itself and after a learned potential has taken the relaxation's first steps. No distortion of lower symmetry was looked for, except any that an order of spins or orbitals brings, so the crystal may be unstable against one.", "The formation energy is relative to hcp Y (ferromagnetic in r²SCAN, unlike the real metal; the moments lower it by about 40 meV per atom), ferromagnetic fcc Co (lower in r²SCAN than its usual form) and α-Ga.", "Another structure of this formula, one built by analogy with a form of TbCo₃Ga₂, in space group P-62m, lies 21 meV per atom below the crystal. That structure has a formation energy of −0.332 eV per atom and 15.0 Å³ per atom, and is listed with 18 atoms in its primitive cell. On its own mesh of k-points, that structure's gap is zero in r²SCAN.", "The relaxed crystal is itself among the listed phases, one from the Materials Project, and the Materials Project or the COD lists a sample in its space group."]}, "run_times": {"relaxation_and_ground_state": ["r²SCAN single point, 3 runs (18 atoms): from 17 s (250 k-points, light settings) to 25 s (54 k-points, spin-polarised) on 4 vCPUs (AMD EPYC), summing to 66 s.", "r²SCAN single point, 13 runs (spin-polarised): from 12 s (18 atoms, 250 k-points, light settings) to 2.3 min (36 atoms, 252 k-points) on 16 vCPUs (AMD EPYC), summing to 13 min.", "r²SCAN relaxation, 5 runs (spin-polarised): from 15 s (18 atoms, 63 k-points, 5 steps) to 2.9 min (36 atoms, 5×5×5 k-mesh, 7 steps) on 16 vCPUs (AMD EPYC), summing to 6.8 min.", "r²SCAN single point, 24 runs (spin-polarised, light settings): from 54 s to 47 min (both of those: 36 atoms, 5×5×5 k-mesh) on 16 vCPUs (AMD EPYC), summing to 2.9 h.", "r²SCAN single point, 7 runs (18 atoms, 250 k-points, spin-polarised, light settings): 4.4 to 8.4 min each on 32 vCPUs (AMD EPYC), summing to 42 min.", "r²SCAN single point, with its SCF unconverged, 3 runs (18 atoms, 250 k-points, spin-polarised, light settings): 4.0 to 12 min each on 16 vCPUs (AMD EPYC), summing to 23 min.", "r²SCAN single point with band energies (36 atoms, 252 k-points, bands at 68 k-points, spin-polarised): 2.2 min on 16 vCPUs (AMD EPYC).", "Together these used 80 vCPU-hours."]}}